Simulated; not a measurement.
{"formula": "Sc4Ir2PdGa", "space_group": "R-3m", "property": "relaxed structure and formation energy", "method": {"name": "r²SCAN", "program": "dft", "known_error": "On alloys and other crystals with few anions or none in our tests, it missed measured formation enthalpies by 0.05 eV per atom and volumes by 1.5% on average. Its competing phases and elements may have used any of our builds. Put on one zero, their energies agreed within 0.13 meV per atom in nine of ten, but about one magnetic run in fifty ended in another state."}, "notes": ["A learned potential took the relaxation's first steps, and DFT finished it. No distortion of lower symmetry was looked for, except any that an order of spins or orbitals brings, so the crystal may be unstable against one.", "The values with spin–orbit coupling rest on a further run, with no atom moved. All the others leave it out.", "The hull is built from a list of measured and predicted phases of these elements, in the same method. Most of those were relaxed by a learned potential and then loosely by DFT, which in a few left the potential's cell as it was.", "In our tests the cohesive energies of 22 transition metals missed by 0.4 eV per atom on average, and a compound carries its elements' errors in proportion.", "The states at the Fermi level are averaged over about 0.1 eV.", "A label such as Sc1 counts that element's sites, in the structure's order.", "The formation energy is relative to hcp Sc (ferromagnetic in r²SCAN, unlike the real metal; the moments lower that metal by about 40 meV per Sc atom), fcc Ir, fcc Pd (ferromagnetic in r²SCAN, unlike the real metal; the moments lower that metal by about 10 meV per Pd atom) and α-Ga.", "Our list of phases has no other structure of this formula, so none was compared."], "structure": {"cell": {"a": 4.61, "c": 22.676}, "sites": [["Sc", "6c", 0, 0, 0.1234], ["Sc", "6c", 0, 0, 0.3737], ["Ir", "6c", 0, 0, 0.249], ["Pd", "3a", 0, 0, 0], ["Ga", "3b", 0, 0, 0.5]], "relaxed_in": "r²SCAN", "before_relaxation": {"source": "a calculated one from the Alexandria database", "space_group": "R-3m", "cell": {"a": 4.633, "c": 22.842}, "sites": [["Sc", "6c", 0, 0, 0.1233], ["Sc", "6c", 0, 0, 0.3739], ["Ir", "6c", 0, 0, 0.2492], ["Pd", "3a", 0, 0, 0], ["Ga", "3b", 0, 0, 0.5]]}}, "values": {"formation_energy_eV_per_atom": -0.944, "energy_above_hull_meV_per_atom": 27, "cohesive_energy_eV_per_atom": 5.61, "band_gap_eV": 0.0, "states_at_fermi_level_per_eV_per_atom": 0.52, "unenhanced_sommerfeld_coefficient_mJ_per_K2_per_mol_of_atoms": 1.23, "density_g_per_cm3": 8.84, "volume_Å3_per_atom": 17.39, "magnetic_order": "none", "formation_energy_with_spin_orbit_eV_per_atom": -0.935, "band_gap_with_spin_orbit_eV": 0.0, "states_at_fermi_level_with_spin_orbit_per_eV_per_atom": 0.54, "dimensions_of_bonding": 3, "is_polar": false, "nearest_neighbours_Å": {"Sc–Pd": 2.8, "Sc–Ir": 2.81, "Sc–Ga": 2.84}, "neighbours": {"Sc1": "1 Pd at 2.80 Å, 4 Ir (3 at 2.81 and 1 at 2.85 Å), 3 Ga at 2.84 Å and 6 Sc (3 at 3.26 and 3 at 3.31 Å)", "Sc2": "3 Pd at 2.82 Å, 4 Ir (1 at 2.83 and 3 at 2.84 Å), 1 Ga at 2.86 Å and 6 Sc (3 at 3.23 and 3 at 3.26 Å)", "Ir": "8 Sc at 2.81 to 2.85 Å, 3 Ga at 3.25 Å and 3 Pd at 3.28 Å", "Pd": "8 Sc (2 at 2.80 and 6 at 2.82 Å) and 6 Ir at 3.28 Å", "Ga": "8 Sc (6 at 2.84 and 2 at 2.86 Å) and 6 Ir at 3.25 Å"}, "lowest_mixture_of_other_formulas": [{"formula": "Sc2IrPd", "space_group": "Fm-3m", "share_of_atoms": 0.5, "formation_energy_eV_per_atom": -1.041, "structure_is_from": "the Materials Project"}, {"formula": "ScGa", "space_group": "Cmcm", "share_of_atoms": 0.25, "formation_energy_eV_per_atom": -0.683, "structure_is_from": "the Materials Project"}, {"formula": "ScIr", "space_group": "Pm-3m", "share_of_atoms": 0.25, "formation_energy_eV_per_atom": -1.122, "structure_is_from": "the Materials Project"}], "energy_above_that_mixture_meV_per_atom": 27}, "notes_on_the_results": {"notes": ["No lower state came from starting with parallel or opposed spins."]}, "run_times": {"relaxation_and_ground_state": ["The learned potential PET-MAD, first guess at the structure, which DFT may not use (8 atoms): 13 s on 4 vCPUs (AMD EPYC).", "r²SCAN single point, 9 runs: from 7 s (8 atoms, 256 k-points, light settings) to 32 s (16 atoms, 128 k-points, spin-polarised, light settings) on 4 vCPUs (AMD EPYC), summing to 2.6 min.", "r²SCAN single point, 2 runs (16 atoms, 128 k-points, spin-polarised, light settings): 16 to 19 s each on 16 vCPUs (AMD EPYC).", "r²SCAN relaxation (8 atoms, 256 k-points, 4 steps): 14 s on 4 vCPUs (AMD EPYC).", "r²SCAN single point with band energies (8 atoms, 392 k-points, bands at 154 k-points): 22 s on 4 vCPUs (AMD EPYC).", "r²SCAN single point with density of states (8 atoms, 196 k-points, 1,568-point k-mesh for the density of states): 18 s on 4 vCPUs (AMD EPYC).", "r²SCAN+SOC single point with density of states (8 atoms, 196 k-points, 1,568-point k-mesh for the density of states): 23 s on 16 vCPUs (AMD EPYC).", "Together these used 30 vCPU-minutes."]}}